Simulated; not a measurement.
{"formula": "Co2B", "space_group": "Pnma", "property": "magnetic ground state among collinear orders", "method": {"name": "r²SCAN", "program": "dft", "known_error": "On metals of V to Ni other than oxides and halides in our tests, it told rightly whether a magnet has a net moment or is an antiferromagnet in 82 of 96, made strong magnets' net moments 14% too large on average, and gave moments to 13 of 22 that have no magnetic order. Its competing phases and elements may have used one too. Put on one zero, their energies agreed within 0.13 meV per atom in nine of ten, but about one magnetic run in fifty ended in another state."}, "notes": ["The moments are spins alone, and a site's is that within a sphere whose radius is about 0.4 of its atom's shortest bond.", "A label such as Co1 counts that element's sites, in the structure's order.", "Moments that are too large can reverse the polarisation's sign, as they do in iron.", "r²SCAN puts the magnetic metals Cr, Fe and Co too low in energy beside many of their compounds, so one that has been made can seem unstable, most of all where that element is among its competing phases.", "In our tests r²SCAN made most magnetic metals' net moments too large, a few by over half. A weak moment can be several times too large, and even a large one may not be real."], "caution": "Some of these results are doubtful; see the notes after them.", "structure": {"cell": {"a": 5.15, "b": 3.302, "c": 6.127}, "sites": [["Co", "4c", 0.02, 0.25, 0.1723], ["Co", "4c", 0.1489, 0.25, 0.5659], ["B", "4c", 0.2534, 0.25, 0.8847]], "relaxed_in": "r²SCAN", "starting_structure": "a calculated one from the Alexandria database"}, "values": {"magnetic_order": "ferromagnetic", "kind_of_order_is_decided_in_this_method": true, "net_moment_μB_per_formula_unit": 2.15, "magnetisation_T": 0.96, "site_moments_μB": {"Co1": 1.44, "Co2": 0.92, "B": -0.09}, "spin_polarisation_at_fermi_level_percent": -50, "list_of_orders": [{"order": "parallel spins", "energy_meV_per_magnetic_atom": 0}, {"order": "spins opposed in half of the Co2–Co2 pairs at 2.39 Å, none of the Co1–Co2 pairs at 2.41 Å and all of the Co2–Co2 pairs at 3.42 Å", "energy_meV_per_magnetic_atom": 54}, {"order": "spins opposed in half of the Co2–Co2 pairs at 2.39 Å, none of the Co1–Co2 pairs at 2.41 Å and none of the Co2–Co2 pairs at 3.42 Å", "energy_meV_per_magnetic_atom": 55}, {"order": "spins opposed in all of the Co2–Co2 pairs at 2.39 Å and none of the Co1–Co2 pairs at 2.41 Å (0.6 to 1.3 μB on Co)", "energy_meV_per_magnetic_atom": 91}]}, "measured": ["Measured on Co2B (I4/mcm): net moment 0.54 μB/atom (at a low temperature, by magnetometry, on a single crystal).", "Measured on Co2B (Al2Cu type, I4/mcm): saturation moment per atom 0.507 μB (bulk magnetic measurements).", "Measured on Co2B (I4/mcm): saturation moment per atom 0.507 μB (printed per 3d atom).", "Measured on Co2B (I4/mcm): saturation moment per atom 0.5222 μB (single crystal, easy-axis spontaneous magnetization from Arrott-Belov plots)."], "ground_state": {"method": "r²SCAN", "program": "dft", "energy_above_hull_meV_per_atom": 104}, "notes_on_the_results": {"notes": ["By their coarse meshes of k-points, the list's energies can be several meV off.", "The polarisation is averaged over about 0.1 eV, and is negative since it favours the minority spin.", "Another structure of this formula, a measured one (COD 1511063) in space group I4/mcm, lies 95 meV per atom below the crystal.", "This is the lowest state found from 16 collinear starts. The list's distances and energies, per Co, are from rougher runs with fewer k-points, on the structure relaxed from parallel spins. With the two compared states relaxed and with the full k-points, the best other state lies 52 meV per Co higher. The list leaves out further states, from +73 up."]}}